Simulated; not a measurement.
{"formula": "Na2Zn2O3", "space_group": "P2_1/c", "property": "band gap", "method": {"name": "HSE06, without phonons or spin–orbit coupling, but for the values that name the coupling", "program": "dft", "known_error": "In our tests on 31 oxides and halides of Zn, Cd, Ga, In, Ge, Sn or Sb, HSE06's gap was nearly always narrower than the measured one, by 0.55 eV on average."}, "notes": ["The remaining notes are on the crystal's structure and ground state.", "A real form can lie above another if it is made at high pressure or temperature. DFT can also misrank two forms, as r²SCAN puts rutile above anatase, and hcp Co above bcc."], "structure": {"cell": {"a": 5.782, "b": 5.88, "c": 5.925, "beta": 118.13}, "sites": [["Na", "4e", 0.1383, 0.1565, 0.4037], ["Zn", "4e", 0.3406, 0.6233, 0.5786], ["O", "2a", 0, 0, 0], ["O", "4e", 0.3586, 0.5886, 0.2453]], "relaxed_in": "r²SCAN", "starting_structure": "a calculated one from the Materials Project"}, "values": {"band_gap_eV": 2.72, "gap_type": "direct", "valence_top_at": "Γ", "conduction_bottom_at": "Γ", "least_direct_gap_eV": 2.72, "band_gap_with_spin_orbit_eV": 2.72}, "ground_state": {"method": "r²SCAN", "program": "dft", "energy_above_hull_meV_per_atom": 6, "band_gap_eV": 1.57, "magnetic_order": "none"}, "notes_on_the_results": {"notes": ["Spin–orbit coupling doesn't change the gap in r²SCAN on this structure, and so is taken not to change HSE06's.", "The remaining notes are on the crystal's structure and ground state.", "The crystal lies 6 meV per atom above another structure of this formula, one from the Materials Project in space group P4_32_12."]}, "run_times": {"this_property": ["HSE06 single point (14 atoms, 64 k-points): 10 s on 16 vCPUs (AMD EPYC).", "r²SCAN+SOC single point with band energies (14 atoms, 60 k-points, with a search for the band edges over many further k-points): 17 s on 16 vCPUs (AMD EPYC).", "Together these used 7.2 vCPU-minutes.", "Of these, the runs added for a study of the band edges with spin–orbit coupling (methods run: r²SCAN+SOC) used 4.5 vCPU-minutes.", "A calculation may also rest on runs that weren't added for it."]}}